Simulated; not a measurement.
{"series": "Loss of X from TaX2 as a radical, in the gas", "what_changes": "the ligand X", "about": "These values are gathered from the members' own records, and the series may have further members that aren't given here. A pair of members is compared in the methods that have both. The methods disagree on it if two put it in opposite orders, each by more than any stated margin, and it's otherwise too close to tell if one is within that margin. Signs are counted likewise. A percentage is null where the mean size is within the margin. Agreement between methods doesn't show that they're right.", "quantities": [{"quantity": "the reaction's enthalpy at 298 K, in kJ/mol", "methods_and_checks": ["Single points, in Gaussian bases, on PBE0-D3(BJ) structures, with shared vibrational and spin–orbit terms. CCSD(T) is in a triple-zeta basis, with MP2's correction to quadruple zeta. A member may never have been made. The check that follows covers only the members that are marked as within it. On 30 measured transition metals' bond enthalpies (nearly all to F, Cl or methyl, and none of them to Zr or Hf), ωB97M-V is off by a mean of 18 kJ/mol (4.8%), and passes the marks that were set beforehand."], "members": [{"member": "TaH2 (X = H)", "note": "TaH has a degenerate ground state, whose spin–orbit lowering (about 31 kJ/mol to first order) is treated only roughly, and may be missed in part or wholly. Every method shares that error. The methods disagree on the spin of TaH: the quintet is lower in PBE0-D3(BJ) and r²SCAN-D4. Every value is for the triplet. The DFT code warned of TaH2 in CCSD(T) (reference not lowest), so that method's value is less sure.", "ωB97M-V": 294.0, "PBE0-D3(BJ)": 308.9, "r²SCAN-D4": 309.8, "ωB97M(2)": 302.3, "CCSD(T)": 288.6}, {"member": "TaMe2 (X = Me)", "note": "It's within the check. The methods disagree on the spin of TaMe2: the quartet is lower in PBE0-D3(BJ). Every value is for the doublet.", "ωB97M-V": 297.5, "PBE0-D3(BJ)": 306.2, "r²SCAN-D4": 306.0, "ωB97M(2)": 306.6, "CCSD(T)": 293.8}, {"member": "TaEt2 (X = Et)", "note": "It's within the check.", "ωB97M-V": 299.9, "PBE0-D3(BJ)": 301.7, "r²SCAN-D4": 296.4, "ωB97M(2)": 318.7, "CCSD(T)": 304.1}, {"member": "TaF2 (X = F)", "note": "It's within the check. In ωB97M-V the broken-symmetry doublet (a mixture of spins, with ⟨S²⟩ = 1.10 in ωB97M-V) of TaF2 is only 0 kJ/mol higher, which is too little to be sure of its spin. TaF has a degenerate ground state, whose spin–orbit lowering (about 11 kJ/mol to first order) is treated only roughly, and may be missed in part or wholly. Every method shares that error. The DFT code warned of TaF in CCSD(T) (reference not lowest), so that method's value is less sure. Its own record has more doubts.", "ωB97M-V": 633.3, "PBE0-D3(BJ)": 658.5, "r²SCAN-D4": 688.4, "ωB97M(2)": 652.1, "CCSD(T)": 641.3}, {"member": "TaCl2 (X = Cl)", "note": "It's within the check. In ωB97M-V the broken-symmetry doublet (a mixture of spins, with ⟨S²⟩ = 1.12 in ωB97M-V) of TaCl2 is only 1 kJ/mol higher, which is too little to be sure of its spin. TaCl has a degenerate ground state, whose spin–orbit lowering (about 33 kJ/mol to first order) is treated only roughly, and may be missed in part or wholly. Every method shares that error. The methods disagree on the spin of TaCl: the quintet is lower in PBE0-D3(BJ) and r²SCAN-D4. Every value is for the triplet. CCSD(T) is unsure for TaCl, whose T1 diagnostic is 0.057. The DFT code warned of TaCl in CCSD(T) (reference not lowest), so that method's value is less sure. Its own record has more doubts.", "ωB97M-V": 507.6, "PBE0-D3(BJ)": 537.0, "r²SCAN-D4": 535.5, "ωB97M(2)": 531.7, "CCSD(T)": 513.9}, {"member": "TaBr2 (X = Br)", "note": "It's within the check. In ωB97M-V the broken-symmetry doublet (a mixture of spins, with ⟨S²⟩ = 1.15 in ωB97M-V) of TaBr2 is only 3 kJ/mol higher, which is too little to be sure of its spin. TaBr has a degenerate ground state, whose spin–orbit lowering (about 33 kJ/mol to first order) is treated only roughly, and may be missed in part or wholly. Every method shares that error. The methods disagree on the spin of TaBr: the quintet is lower in PBE0-D3(BJ) and r²SCAN-D4. Every value is for the triplet.", "ωB97M-V": 432.5, "PBE0-D3(BJ)": 468.5, "r²SCAN-D4": 467.0, "ωB97M(2)": 468.6, "CCSD(T)": 453.3}, {"member": "TaI2 (X = I)", "note": "It's within the check. In ωB97M-V the broken-symmetry doublet (a mixture of spins, with ⟨S²⟩ = 1.20 in ωB97M-V) of TaI2 is only 8 kJ/mol higher, which is too little to be sure of its spin. TaI has a degenerate ground state, whose spin–orbit lowering (about 34 kJ/mol to first order) is treated only roughly, and may be missed in part or wholly. Every method shares that error. The methods disagree on the spin of TaI: the quintet is lower in PBE0-D3(BJ) and r²SCAN-D4 and ωB97M(2). Every value is for the triplet.", "ωB97M-V": 361.9, "PBE0-D3(BJ)": 397.5, "r²SCAN-D4": 390.4, "ωB97M(2)": 401.3, "CCSD(T)": 386.4}, {"member": "Ta(NMe2)2 (X = NMe2, dimethylamido)", "note": "The DFT code warned of Ta(NMe2) in CCSD(T) (reference not lowest), so that method's value is less sure.", "ωB97M-V": 388.5, "PBE0-D3(BJ)": 386.4, "r²SCAN-D4": 380.7, "ωB97M(2)": 413.3, "CCSD(T)": 405.3}, {"member": "Ta(OH)2 (X = OH, hydroxo)", "note": "In ωB97M-V, Ta(OH)2 is a mixture of spins (⟨S²⟩ is 0.87, against 0.75 for a pure doublet), and its energy isn't corrected for that. The methods disagree on the spin of Ta(OH)2: the quartet is lower in PBE0-D3(BJ) and r²SCAN-D4. Every value is for the doublet. Ta(OH) has a degenerate ground state, whose spin–orbit lowering (about 10 kJ/mol to first order) is treated only roughly, and may be missed in part or wholly. Every method shares that error. CCSD(T) is unsure for Ta(OH), whose T1 diagnostic is 0.043. The DFT code warned of Ta(OH) in CCSD(T) (reference not lowest), so that method's value is less sure.", "ωB97M-V": 557.9, "PBE0-D3(BJ)": 552.5, "r²SCAN-D4": 579.5, "ωB97M(2)": 568.4, "CCSD(T)": 557.6}], "agreement": {"margin": 4.0, "all methods": {"on_each_member's_sign": {"agree": 9, "disagree": 0}, "on_each_pair's_order": {"agree": 32, "disagree": 3, "too_close_to_tell": 1}}, "PBE0-D3(BJ) against ωB97M-V": {"on_each_member's_sign": {"agree": 9, "disagree": 0}, "on_each_pair's_order": {"agree": 32, "disagree": 2, "too_close_to_tell": 2}, "mean_difference": 16.0, "mean_absolute_difference_as_percent_of_the_mean_size": 4.2, "mean_absolute_difference_in_changes_between_members_as_percent_of_their_mean_size": 13.4}, "r²SCAN-D4 against ωB97M-V": {"on_each_member's_sign": {"agree": 9, "disagree": 0}, "on_each_pair's_order": {"agree": 32, "disagree": 2, "too_close_to_tell": 2}, "mean_difference": 20.1, "mean_absolute_difference_as_percent_of_the_mean_size": 5.4, "mean_absolute_difference_in_changes_between_members_as_percent_of_their_mean_size": 15.9}, "ωB97M(2) against ωB97M-V": {"on_each_member's_sign": {"agree": 9, "disagree": 0}, "on_each_pair's_order": {"agree": 34, "disagree": 0, "too_close_to_tell": 2}, "mean_difference": 21.1, "mean_absolute_difference_as_percent_of_the_mean_size": 5.0, "mean_absolute_difference_in_changes_between_members_as_percent_of_their_mean_size": 9.1}, "CCSD(T) against ωB97M-V": {"on_each_member's_sign": {"agree": 9, "disagree": 0}, "on_each_pair's_order": {"agree": 34, "disagree": 0, "too_close_to_tell": 2}, "mean_difference": 7.91, "mean_absolute_difference_as_percent_of_the_mean_size": 2.4, "mean_absolute_difference_in_changes_between_members_as_percent_of_their_mean_size": 8.8}}}, {"quantity": "the length of the bond that breaks, in Å", "methods_and_checks": ["Relaxed in PBE0-D3(BJ), in the DFT code. On 33 measured gas-phase bond lengths, PBE0-D3(BJ) is off by a mean of 0.009 Å (0.5%), and passes the marks that were set beforehand."], "members": [{"member": "TaH2 (X = H)", "PBE0-D3(BJ)": 1.781}, {"member": "TaMe2 (X = Me)", "PBE0-D3(BJ)": 2.078}, {"member": "TaEt2 (X = Et)", "PBE0-D3(BJ)": 2.02}, {"member": "TaF2 (X = F)", "PBE0-D3(BJ)": 1.874}, {"member": "TaCl2 (X = Cl)", "PBE0-D3(BJ)": 2.28}, {"member": "TaBr2 (X = Br)", "PBE0-D3(BJ)": 2.422}, {"member": "TaI2 (X = I)", "PBE0-D3(BJ)": 2.628}, {"member": "Ta(NMe2)2 (X = NMe2, dimethylamido)", "PBE0-D3(BJ)": 1.929}, {"member": "Ta(OH)2 (X = OH, hydroxo)", "PBE0-D3(BJ)": 1.864}]}]}